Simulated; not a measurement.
{"formula": "Au5Al2Bi", "space_group": "Immm", "property": "Bader charges", "method": {"name": "r²SCAN, with Bader's analysis of the density", "program": "our DFT code", "known_error": "In our tests on over 100 crystals, our DFT code's and VASP's mean charges of an element differed by 0.01 e in the median, and by about 0.3 e at most, in perchlorates, where our DFT code's match a calculation with all the electrons."}, "notes": ["Sites are numbered by element in the order of the structure's list, and are given only where an element's atoms differ by 0.05 e or more.", "A Bader charge is not an oxidation state: in a salt it's usually smaller, and in an alloy it also counts how the atoms share the space.", "Our own script averages the atoms' charges, and gives any maximum of the density on a bond between two like atoms of a non-metal or metalloid to those atoms.", "Electrons between the atoms, as in an electride, count as an atom's unless the density has a maximum there.", "The values leave out spin–orbit coupling."], "structure": {"cell": {"a": 4.05, "b": 5.792, "c": 13.434}, "sites": [["Au", "2a", 0, 0, 0], ["Au", "8l", 0, 0.2532, 0.3613], ["Al", "4i", 0, 0, 0.2058], ["Bi", "2d", 0.5, 0, 0.5]], "relaxed_in": "r²SCAN", "starting_structure": "a calculated one from the Alexandria database"}, "values": {"mean_charges_e": {"Au": -0.91, "Al": 1.99, "Bi": 0.57}, "charges_of_unlike_sites_e": {"Au1": -0.55, "Au2": -1.0}, "mean_basin_volumes_Å3": {"Au": 24.3, "Al": 6.6, "Bi": 22.9}}, "ground_state": {"method": "r²SCAN", "program": "our DFT code", "energy_above_hull_meV_per_atom": 66, "magnetic_order": "none"}, "notes_on_the_results": {"notes": ["The remaining notes are on the crystal's structure and ground state.", "The crystal's relaxation began in space group C2/m with 8 atoms in the primitive cell, and ended within 0.03 Å of the higher symmetry of space group Immm."]}, "run_times": {"this_property": ["Our DFT code, r²SCAN single point with Bader charges (8 atoms, 576 k-points): 12 s on 16 vCPUs (AMD EPYC)."]}}